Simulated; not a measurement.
{"formula": "SrNiF4", "space_group": "P2_1/c", "property": "magnetic ground state among collinear orders", "method": {"name": "r²SCAN+U (U = 2.4 eV on Ni)", "program": "dft", "known_error": "On oxides and halides with a U in our tests, it told rightly whether a magnet has a net moment or is an antiferromagnet in 158 of 184, missed measured ordered moments by 0.3 μB on average, and gave an order to 10 of 11 that really have none. Its competing phases and elements may have used any of our builds. Put on one zero, their energies agreed within 0.13 meV per atom in nine of ten, but about one magnetic run in fifty ended in another state."}, "notes": ["The moments are spins alone, and a site's is that within a sphere whose radius is about 0.4 of its atom's shortest bond.", "A label such as F2 counts that element's sites, in the structure's order.", "In our tests on five chlorides and bromides, the gap in r²SCAN with a U was up to 1.5 eV too narrow. We have tested no fluoride, whose gap may be several eV too narrow."], "caution": "Some of these results are doubtful; see the notes after them.", "structure": {"cell": {"a": 7.529, "b": 5.588, "c": 7.938, "beta": 102.33}, "sites": [["Sr", "4e", 0.1824, 0.2285, 0.4104], ["Ni", "4e", 0.3289, 0.7256, 0.2029], ["F", "4e", 0.1066, 0.5148, 0.1664], ["F", "4e", 0.1626, -0.0002, 0.1384], ["F", "4e", 0.3287, 0.6735, 0.9501], ["F", "4e", 0.4393, 0.0981, 0.7772]], "relaxed_in": "r²SCAN+U (U = 2.4 eV on Ni)", "starting_structure": "a calculated one from the Alexandria database"}, "values": {"magnetic_order": "antiferromagnetic", "kind_of_order_is_decided_in_this_method": true, "net_moment_μB_per_formula_unit": 0.0, "site_moments_μB": {"Ni": [1.74, -1.74], "F2": [0.03, -0.03]}, "list_of_orders": [{"order": "spins opposed in all of the Ni–Ni pairs at 3.77 Å, all at 3.98 Å and 1/3 at 5.87 Å", "energy_meV_per_magnetic_atom": -22}, {"order": "the ground state's order (spins opposed in all of the Ni–Ni pairs at 3.77 Å, all at 3.98 Å and 2/3 at 5.87 Å)", "energy_meV_per_magnetic_atom": -22}, {"order": "spins opposed in none of the Ni–Ni pairs at 3.77 Å, all at 3.98 Å and 1/3 at 5.87 Å", "energy_meV_per_magnetic_atom": -16.6}, {"order": "spins opposed in none of the Ni–Ni pairs at 3.77 Å, all at 3.98 Å and 2/3 at 5.87 Å", "energy_meV_per_magnetic_atom": -16.6}, {"order": "parallel spins", "energy_meV_per_magnetic_atom": 0}]}, "ground_state": {"method": "r²SCAN+U", "program": "dft", "energy_above_hull_meV_per_atom": 20}, "notes_on_the_results": {"notes": ["By their coarse meshes of k-points, the list's energies can be several meV off.", "Another structure of this formula, one from the Materials Project in space group Cmc2_1, lies 6 meV per atom below the crystal.", "Spins are opposed in all of the Ni–Ni pairs at 3.77 Å and in all at 3.98 Å. The spins form alternating (101) layers, 2.4 Å apart. The pairs that F bridges at over 140° are Ni–F–Ni at 3.77 Å (140°) and 3.98 Å (156°), all opposed.", "This is the lowest state found from 14 collinear starts. The list's distances and energies, per Ni, are from rougher runs with fewer k-points, on the structure relaxed from parallel spins. With the full k-points, and relaxed only where that promised a gain, this state lies 22 meV per Ni below parallel spins. Relaxing this order promised next to no gain, so its structure is the one to which the parallel start relaxed. The list leaves out further states, from −11.1 up."]}}